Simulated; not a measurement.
{"what": "Modifying a surface, as before an etch: N replaced by 3 Cl, on bare AlN(10-10)", "coverage": "3 exchanges in the cell, which is 3.2 per nm², or 1/2 for each (1×1) cell of the unreconstructed face", "series": "The coverage changes, through 1, 2, 3 and 4 in the cell.", "method": "Plane-wave PAW DFT in our DFT code, with a smooth cutoff centred on 570 eV, a Γ-centred 2×2 mesh, a dipole correction, and Gaussian smearing of 0.02 eV, extrapolated to zero. Slabs and gases were relaxed in r²SCAN+rVV10. RPBE, rev-vdW-DF2 and HSE06 are single points on the r²SCAN+rVV10 structures and lattice, and of those only rev-vdW-DF2 has dispersion. The cell keeps the untreated lattice, so a modified layer can be strained. Energies have no zero-point, thermal or spin–orbit terms, and none is a barrier. Each slab's energy had a search for lower electronic states, spin-polarised ones included (a lighter one in HSE06). Each gas is the lowest of a few shapes, in each functional's own lowest spin, which needn't be the measured ground state.", "starting_surface": "Al₄₈N₄₈, over 92.6 Å². The slab was cut from the bulk crystal, with 4 bilayers and a bare, relaxed back. The lowest 2 are held.", "search": "Basin hopping with short anneals, on the learned potentials PET-MAD-XS and PET-MAD-S (1.6), which have no spin, tried 13,427 structures, with the added atoms on the surface, in its bonds and beneath it. From the lowest, 200 more were tried on another learned potential. The lowest structures on like materials, at a lower coverage (repeated at other sites) and with other added elements were also tried here, first on a learned potential. The surface's own atoms could move, but none was added or lost beyond the exchange, which fixes only the net composition. A structure didn't count if a molecule had come off, if two like added atoms had bonded, if one lay among the held atoms, or if it stood over 6 Å above the starting top. DFT calculated 19 of them and relaxed 4, with PET-MAD-S choosing the optimiser's steps. The lowest in this cell needn't be the real surface's form, nor one that it can reach.", "known_errors": "This surface's values haven't been checked against measurements. On elemental metals, r²SCAN+rVV10 overbound 14 measured adatoms by a mean 12% of their bonds (0.41 eV), and RPBE erred by 5%. Against nine measured enthalpies of reactions among main-group gases, the bare electronic energies were off by a mean 2% (0.16 eV) in r²SCAN+rVV10, 8% in RPBE, 5% in rev-vdW-DF2 and 2% in HSE06. Against four of tungsten's fluorides, which also lack spin–orbit coupling, r²SCAN+rVV10 overbound by a mean 7% (0.9 eV). Removal energies haven't been checked against measurements, and aren't etch rates. They can jump by several eV between coverages, with how well the hole heals. Of about 1,600 whose remaining atoms another calculation also reached, a fifth were over 10% lower with the rest in its lowest known form. RPBE's removal energies can be far below the others'. In one test each on Si, TiN and HfO₂, relaxing the slabs in RPBE at its own volume raised them by 1, 5 and 19% (up to 0.65 eV), which closed under a fifth of that difference. A second search, twice as hard and from another seed, ended over 0.05 eV a cell above or below the first in 3 of 78 plain overlayers, and in 33 of 76 rebuilt layers. Those 33 differed by a median 3% of the mean reaction energy (0.04 eV), and four by over 10%. On the same structures and one k-point, VASP differed from our DFT code by a mean 0.7% in both 173 reaction energies (0.01 eV) and 100 removal energies (0.03 eV). Lower structures can still have been missed. A rebuilt layer's shift of levels depends on the structure that its search ended in, which all the methods share. In 76 such layers a second search moved it by a mean 22% (0.24 eV) in r²SCAN+rVV10, and by up to 2 eV, with a change of sign. It moved 78 plain overlayers' shifts by a mean 4%, and seven of those by 0.05 to 0.5 eV.", "lowest_structure_in_r²SCAN+rVV10": "Back bonds broken in the cell, besides those of the atoms that were exchanged: 0. Added atoms that lie beneath a neighbour: 0. Atoms other than H, N, O, S and halogens that lie over 1.2 Å from the starting places that they best match: 1 Al (up to 1.3 Å). New bonds among the surface's own atoms: 3 Al–N.", "reaction_energies_eV (negative is downhill)": [{"reaction": "N(surface) + 3 HCl(g) → 3 Cl(surface) + NH₃(g)", "mean_from_the_starting_surface": {"r²SCAN+rVV10": -4.35, "RPBE": -3.05, "rev-vdW-DF2": -3.98, "HSE06": -3.76}, "methods_on_its_sign": "they agree", "mean_from_2_to_3_in_the_cell": {"r²SCAN+rVV10": -2.75, "RPBE": -1.27, "rev-vdW-DF2": -2.51, "HSE06": -2.03}}, {"reaction": "N(surface) + 3/2 Cl₂(g) → 3 Cl(surface) + 1/2 N₂(g)", "mean_from_the_starting_surface": {"r²SCAN+rVV10": -6.23, "RPBE": -4.96, "rev-vdW-DF2": -5.72, "HSE06": -5.59}, "methods_on_its_sign": "they agree"}], "taking_off_an_atom": {"about": "The energy to take one atom of the surface into the gas, alone or with ligands from within 5 Å. PET-MAD-S ranked up to 12 unlike atoms that have enough within that reach, mostly with only their own and the nearest others, and DFT relaxed what the easiest of those left behind. That had no further search, so each value is an upper bound on its reaction's energy in this cell. A lone atom was taken from a modified site. Bonds and moves are net changes, since a like atom can drop into the hole. Only these products were tried.", "from_this_surface": [{"leaves_as": "AlCl₃(g)", "its_unpaired_electrons_in_r²SCAN+rVV10": 0, "energy_eV": {"r²SCAN+rVV10": 3.62, "RPBE": 1.14, "rev-vdW-DF2": 3.24, "HSE06": 2.59}, "methods_on_the_sign": "they agree", "bonds_cut": {"Al–N": 2, "Al–Cl": 6}, "net_bonds_gained_by_the_rest": {"Al–N": 1, "Al–Cl": -1}, "its_ligands": "It had 2 of its 3 ligands, but by the net change it left 1 of those behind, and took 2 from other atoms.", "atoms_tried": 7, "largest_move_of_the_rest_Å": 1.47}]}, "the_modified_layer": {"about": "All in r²SCAN+rVV10, as means over each group. For the surface's own atoms, two numbers are the values before and after the modification. Bonds are judged by distance. A back bond joins two of the starting surface's atoms, other than H and terminal groups, and counts as broken once it's 25% longer or another atom has gone into it. ICOHP (more negative for a stronger covalent bond, and not a bond energy) and the bond order ICOBI come from our DFT code's own, still provisional projection, and compare only between bonds of the same elements. Bader's charges are left out where their basins are in doubt. Löwdin's depend on the projection, and show only trends.", "added_atoms": [{"atoms": "9 Cl, bonded to 2 Al", "height_over_those_Å": 1.63, "Bader_charge_e": -0.86, "Löwdin_charge_e": -0.15, "Cl–Al": {"length_Å": 2.311, "range_Å": [2.2, 2.39], "ICOHP_eV": -4.58, "ICOBI": 0.51}}], "lowest_and_highest_added_atom_over_the_starting_top_Å": [0.5, 2.1], "mean_distance_to_the_nearest_like_added_atom_Å": {"Cl": 3.1}, "the_surface's_atoms": [{"atoms": "2 Al, bonded to 1 Cl of the added atoms", "rise_Å": -0.21, "Bader_charge_e": [2.5, 2.48], "change_of_Löwdin_charge_e": -0.08, "back_bonds_an_atom": {"before": 4.0, "kept": 3.0, "lost_in_the_exchange": 1.0}, "kept_back_bonds": {"to": "N", "length_Å": [1.895, 1.829], "ICOHP_eV": [-5.48, -6.07], "ICOBI": [0.582, 0.663]}}, {"atoms": "8 Al, bonded to 2 Cl of the added atoms", "rise_Å": 0.35, "Bader_charge_e": [2.45, 2.49], "change_of_Löwdin_charge_e": -0.16, "back_bonds_an_atom": {"before": 3.2, "kept": 2.4, "lost_in_the_exchange": 0.9, "new": {"N": 0.4}}, "kept_back_bonds": {"to": "N", "length_Å": [1.843, 1.943], "ICOHP_eV": [-5.95, -5.09], "ICOBI": [0.691, 0.578]}}], "broken_back_bonds_in_the_cell": 0}, "levels_eV": {"about": "The edges are the highest filled and lowest empty levels on the mesh, from the vacuum over the top face. The whole slab's are often states of its untreated back, so the upper half's take only levels with a third or more of their weight above about the starting slab's middle, and can jump by 1 eV or more as a level crosses that share. They are a thin slab's, which may be surface states, and aren't the bulk's ionisation energy or electron affinity.", "edges": {"r²SCAN+rVV10": {"before": {"whole_slab": [-5.83, -2.68], "upper_half": [-5.83, -2.68]}, "after": {"whole_slab": [-7.64, -4.38], "upper_half": [-7.65, -2.9]}}, "HSE06": {"before": {"whole_slab": [-6.3, -2.43], "upper_half": [-6.3, -2.43]}, "after": {"whole_slab": [-8.22, -4.26], "upper_half": [-8.22, -2.78]}}}, "rise_of_the_vacuum_level_over_the_held_atoms'_potential": {"r²SCAN+rVV10": 1.82, "RPBE": 1.79, "rev-vdW-DF2": 1.68, "HSE06": 1.96}}, "other_structures": {"others_that_r²SCAN+rVV10_relaxed_to_within_0.01_to_0.2_eV_a_cell": 0, "some_with_other_sites_or_bonds (which needn't be the next lowest)": [{"r²SCAN+rVV10_energy_above_this_one_eV_a_cell": 0.3, "added_atoms": "6 Cl bonded to 1 Al; 3 Cl bonded to 2 Al. Broken bonds of the surface's own: 0. New ones: 3."}, {"r²SCAN+rVV10_energy_above_this_one_eV_a_cell": 0.55, "added_atoms": "5 Cl bonded to 2 Al; 3 Cl bonded to 1 Al; 1 Cl bonded to 3 Al, with at least one of those over 0.6 Å above it. Broken bonds of the surface's own: 1. New ones: 3."}]}, "structure": {"about": "Relaxed in r²SCAN+rVV10, in Cartesian Å, and without its 48 deepest atoms.", "cell": [[10.556, 0.0, 0.0], [-4.685, 8.773, 0.0], [0.0, 0.0, 28.0]], "added": ["Cl 7.03 0.03 12.96", "Cl 9.76 1.49 12.96", "Cl -0.60 7.71 12.88", "Cl 1.75 3.32 12.88", "Cl 4.28 5.13 12.85", "Cl -3.51 6.61 12.85", "Cl 7.08 3.22 11.38", "Cl -0.73 4.62 11.36", "Cl 4.39 1.71 11.36"], "others": ["Al 1.03 7.98 11.24", "Al 0.61 2.12 11.24", "Al 8.49 0.58 11.20", "Al 5.55 6.08 11.14", "Al 2.79 4.55 11.11", "Al -2.20 7.52 11.11", "N 1.92 6.21 10.83", "N 1.59 0.39 10.83", "N 4.70 7.68 10.78", "N 6.96 0.12 10.06", "N -0.84 1.60 10.06", "N 7.24 6.20 10.03", "N 4.51 4.74 10.03", "N -0.54 7.49 10.03", "N 1.89 3.15 10.03", "Al -2.44 4.61 9.97", "Al 5.34 3.13 9.97", "Al 3.16 7.22 9.89", "Al -4.62 8.70 9.89", "Al 0.42 5.91 9.89", "Al 2.68 1.48 9.89", "Al 6.65 0.72 8.34", "Al -1.16 2.18 8.34", "N -2.08 3.90 8.31", "N 5.74 2.43 8.31", "Al -0.77 8.04 8.25", "Al 1.57 3.65 8.25", "Al 7.03 6.61 8.19", "Al 4.29 5.15 8.19", "N 0.65 5.31 8.17", "N 3.04 0.95 8.17", "N -4.40 8.25 8.11", "N 3.41 6.79 8.11", "N 8.27 0.99 7.35", "Al 6.85 3.65 7.34", "N 0.87 8.28 7.34", "N 0.46 2.42 7.34", "Al -0.99 5.12 7.32", "Al 4.11 2.22 7.32", "N -1.87 6.79 7.32", "N 3.21 3.87 7.32", "N 5.96 5.32 7.32", "Al 4.48 8.09 7.31", "Al 1.36 0.76 7.30", "Al 1.74 6.61 7.30"]}, "run_times": ["r²SCAN+rVV10 relaxation of the starting surface in our DFT code, with other functionals' single points (96 atoms): 544 s on 16 vCPUs (Intel Xeon).", "r²SCAN+rVV10 relaxations of a gas in our DFT code, with other functionals' single points, 5 runs (2 to 4 atoms): 56 to 291 s each on 8 vCPUs (AMD EPYC).", "relaxations with the treatment undone, on the learned potential PET-MAD-S (1.6): 189 s on 16 vCPUs (Intel Xeon).", "HSE06 single points in our DFT code, from r²SCAN+rVV10's states, 2 runs (96 to 98 atoms): 525 to 891 s each on 32 vCPUs (AMD EPYC, AMD EPYC 9755).", "basin hopping on the learned potentials PET-MAD-XS and PET-MAD-S (1.6), 2 runs (102 atoms): 1,639 to 1,677 s each on 16 vCPUs (Intel Xeon).", "random changes to structures, with no calculation: 13 s on 4 vCPUs (AMD EPYC).", "relaxations with a learned potential, and not DFT, 4 runs (102 atoms): 1 to 23 s each on one shared H100.", "r²SCAN+rVV10 relaxations of a coverage's candidates in our DFT code, with other functionals' single points (102 atoms): 799 s on 16 vCPUs (Intel Xeon).", "r²SCAN+rVV10 relaxations of the surfaces that products leave behind, in our DFT code, with other functionals' single points (98 atoms): 479 s on 16 vCPUs (Intel Xeon)."]}